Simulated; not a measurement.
{"step": "TiCpCl3* → TiCpCl2* + Cl*", "covered_by": "C2H5*, 7 in the cell, or 5.0 a nm²", "abbreviations": {"Cp": "cyclopentadienyl, C5H5"}, "face": "Al₃Ti(110)", "about": "Part of a network of reactions for the thermal atomic layer deposition of Al3Ti on itself. The slab was cut from the crystal at rev-vdW-DF2's lattice (a = 3.833, c = 8.610 Å), and is 8.1 Å thick, with its lowest 57% of atoms held and Al outermost. In rev-vdW-DF2 it had the lowest surface energy of 23 endings of 9 low-index faces that aren't polar, each in its smallest cell, at chemical potentials midway between those of the film's equilibria with its two neighbouring solids. In rev-vdW-DF2's tests of this slab with Cl, CO and an adatom, a finer k-mesh than the energies' moved an energy of adsorption by up to 0.03 eV (1.9%), a wider cell (where the site was the same) by 0.007 eV (0.5%), and more held layers by 0.07 eV (4.5%), where the percentages are of those energies' mean size.", "method": "Plane-wave PAW DFT in our DFT code. rev-vdW-DF2 made the structures and vibrations, from starts that learned potentials proposed, and r²SCAN+rVV10, optB88-vdW and RPBE are single points on those structures. optB88-vdW is close kin to rev-vdW-DF2, so their agreement shows little. RPBE has no dispersion, so it binds large fragments too weakly, to the slab and to each other. A star marks what is adsorbed. Energies are electronic, with no zero-point energy unless they say so. PET-MAD ran with D3 dispersion. The slab is Al66Ti18, with its lowest 48 atoms held, in a cell of 1.40 nm² by 30 Å, with a dipole correction. Its k-mesh is 2×2 shifted for structures and 3×3 shifted for energies, which are extrapolated from a Gaussian smearing of 0.2 eV. Each energy had a search for lower electronic states. rev-vdW-DF2's also tested for a magnet, and the other methods have spin only where it found one. In a bond or a structure the slab's atoms are marked (s) and the layer's (l), and z is from the slab's highest atom under the layer alone. Atoms count as bonded within 1.22 times the sum of their covalent radii plus 0.1 Å, and hollows of different stacking aren't told apart. Wavenumbers are with the slab held still, so by the reduced mass the stretch of a bond to one of its atoms is too low, by up to about half where that atom is much the lighter. The layer is held still too, so the stretch of a heavy atom's bond to one of its light atoms can be several times too low. The layer's copies are spectators, and whatever the equation names is added to them. Every structure has that same count, which stay whole on the slab but are arranged anew, and its energy is taken against the layer alone, as its own search arranged it, which needn't be the lowest way. What is added can squeeze the spectators into the rest of a small cell, which can cost more than on a wide face at this coverage. Only a metal atom that is added, bare or in a complex, may bond to spectators, and not if one of its ligands is their like. Any other bond to one counts as another species, and so as another step. Whether such a layer would form, or last at a process's temperature, isn't tested here. Each reactant and product is at its lowest found, in a cell of its own with the whole layer. But TiCpCl3* was sought by landing the free molecule, so a lower form may lie behind a barrier. A path may pass through such a form, and the values still count from the given one.", "the_layer_alone_in_rev-vdW-DF2": {"copies_by_their_bonds": {"C to 1 Al": 7}}, "search": "The learned potential PET-MAD began 18 scans and 40 guesses with the bonds half made, tried tops in 80 further arrangements of the spectators, and refined the lowest. DFT tried 3 of its lowest paths, and a lower one may exist. Moves between sites, of the spectators too, are taken to be faster than the step.", "known_errors": ["Against 15 barriers of small molecules on Ru, Rh, Ir and NiAl, derived from measurements (three are those of functionals that match molecular beams, one of them RPBE), the mean absolute error was 0.41 eV (46% of the mean size) in rev-vdW-DF2, 0.50 (55%) in r²SCAN+rVV10, 0.35 (39%) in optB88-vdW and 0.16 (18%) in RPBE. On average rev-vdW-DF2 put the 7 from the gas 0.56 eV (77%) too low, the 5 splittings on the surface 0.29 eV (31%) too low and the 3 recombinations 0.28 eV (22%) too high. In rev-vdW-DF2, 29 differences between them of over 0.2 eV (0.87 on average) were 58% off, and 86% had the right sign. So rev-vdW-DF2 missed our pass mark (0.2 eV and 25%, with differences under 50% off and 85% right in sign). RPBE met it. Trends between faces are barely tested. No measured case had a halogen, a precursor or a large ligand, or was on Mo or a silicide.", "In all 26 whole reactions that were checked against tabulated enthalpies (of metal halides, carbonyls and RuO₄), all four methods put the way from the gaseous precursor to the film too far uphill, by a mean 1.6 to 1.9 eV a molecule (47% to 57% of the mean size). Their spread doesn't show this error, and how it's shared among the steps is unknown.", "That check is of clean faces. Among spectators only two values were checked, water's binding among O on Ru and CO's barrier to burning among O on Rh (with 0.44 of a layer, against the measured 0.5), and the mean absolute error was 0.18 eV (20% of the mean size) in rev-vdW-DF2, 0.33 (37%) in r²SCAN+rVV10, 0.18 (21%) in optB88-vdW and 0.27 (30%) in RPBE. These are too few for a pass.", "A lower arrangement may exist. A fragment that is no step's reactant has seldom had such a start.", "Of 161 random states and tops on covered faces, a search twice as long from another seed found one lower by over 0.1 eV for 29 (18%), by 1.12 eV at most, and only a higher one for 25. It found one for 1 of the 2 that had none.", "In 14 random cases with no spin in the narrower cells, VASP's r²SCAN+rVV10 gave the saddles' heights over their two ends within 0.008 eV of this program's on average (1.0% of their mean size), and 0.04 eV at worst."], "outcome": "The top is a saddle that was converged on DFT's forces, with a negative curvature along its mode. DFT relaxations from its two sides gave the structures before and after it. Those could stop at 0.05 eV/Å, so either may be a shelf and no true minimum.", "top_above_the_reactants_eV": {"covered": {"rev-vdW-DF2": 0.7, "r²SCAN+rVV10": 0.51, "optB88-vdW": 0.63, "RPBE": 1.31, "range": "0.80 eV, 102% of their mean size (0.19 eV without RPBE)"}, "clean": {"r²SCAN+rVV10": 0.4, "RPBE": 0.58}}, "top_above_the_free_molecule_eV": {"covered": {"rev-vdW-DF2": 0.23, "r²SCAN+rVV10": 0.01, "optB88-vdW": -0.02, "RPBE": 1.57, "range": "1.59 eV, 348% of their mean size (0.25 eV without RPBE)", "signs": "too near zero to tell"}, "clean": {"r²SCAN+rVV10": -0.72, "optB88-vdW": -0.78, "RPBE": 0.47}}, "rise_of_the_top_from_the_clean_face_eV": {"r²SCAN+rVV10": 0.73, "optB88-vdW": 0.75, "RPBE": 1.09, "signs": "agree"}, "rates": {"about": "By transition-state theory, at kT/h over the highest in free energy of the top and the two sides, with no tunnelling, diffusion or count of equivalent paths. Where two fragments meet, a constant is per site, and is to be multiplied by both coverages. The adsorbate's atoms vibrate harmonically on a rigid slab, with imaginary modes and those under 50 cm⁻¹ raised to that, which understates the entropy of what is loosely bound. They leave out the layer's own vibrations and the entropy of its arrangements. The products apart have no energy here, so no rise to them is counted.", "°C": [200, 300, 400], "forward": {"rev-vdW-DF2_zero_point_change_to_the_top_eV": -0.03, "rev-vdW-DF2_prefactor_over_the_top_at_300_°C_per_s": "5.9e+12", "log10_rate_constant_per_s": {"rev-vdW-DF2": [5.7, 6.9, 7.8], "r²SCAN+rVV10": [7.7, 8.6, 9.2], "optB88-vdW": [6.4, 7.6, 8.4], "RPBE": [-0.8, 1.6, 3.3], "range": [8.5, 7.0, 5.9], "range_without_RPBE": [2.0, 1.7, 1.4]}}, "from_the_gas": {"about": "Of an ideal gas that is trapped at every collision, and then either leaves or takes this step, on 15 sites a nm². It assumes a free way to where the path begins, which may be a ready hole in the layer, so the real chance may be orders of magnitude lower.", "collisions_per_site_and_s_at_10_Pa": [5500.0, 5000.0, 4600.0], "log10_chance_per_collision_if_the_way_in_is_free": {"rev-vdW-DF2": [-7.3, -6.7, -6.2], "r²SCAN+rVV10": [-4.9, -4.7, -4.5], "optB88-vdW": [-4.6, -4.5, -4.3], "RPBE": [-21.5, -18.4, -16.2], "range": [16.9, 13.9, 11.9], "range_without_RPBE": [2.7, 2.2, 1.9]}}}, "in_rev-vdW-DF2": {"apart": {"TiCpCl3*": "it lies clear of the slab"}, "along_the_path": {"before": {"eV_against_the_top_on_the_structures_mesh": -0.5, "parting_Ti1–Cl14_Å": 2.25, "bonded": "it lies clear of the slab"}, "top": {"eV_against_the_top_on_the_structures_mesh": 0.0, "parting_Ti1–Cl14_Å": 3.11, "bonded": "Cl to 2 Al"}, "after": {"eV_against_the_top_on_the_structures_mesh": -0.06, "parting_Ti1–Cl14_Å": 3.97, "bonded": "Cl to 2 Al"}}, "at_the_top": {"bonds_to_the_slab_Å": {"Cl14–Al(s)": [2.49, 2.56]}, "own_bonds_Å": {"Ti1–C2": 2.37, "Ti1–C4": 2.38, "C2–C4": 1.42, "Ti1–C6": 2.35, "C4–C6": 1.42, "Ti1–C8": 2.33, "C6–C8": 1.42, "Ti1–C10": 2.33, "C2–C10": 1.42, "C8–C10": 1.42, "Ti1–Cl12": 2.24, "Ti1–Cl13": 2.24}, "bader_charge_e": "not given, as its basins were doubtful", "work_function_eV": {"the_layer_alone": 4.43, "with_it": 4.27}, "moment_of_the_cell_μB": 0.81, "wavenumbers_cm-1": "59i 20 35 44 50 69 75 82 96 100 116 146 164 266 291 329 418 430 592 594 794 804 814 830 832 887 904 1010 1014 1056 1061 1127 1252 1356 1363 1426 1430 3137 3141 3155 3158 3167", "to_the_nearest_spectators_Å": ["Cl13–H(l) 2.73", "Cl14–H(l) 2.79", "Cl14–H(l) 2.83"], "structure_Å": "Ti1 0.00 0.00 4.86; C2 -0.14 1.54 6.66; H3 0.78 1.84 7.16; C4 -0.71 2.17 5.52; H5 -0.31 3.04 5.01; C6 -1.85 1.42 5.13; H7 -2.50 1.66 4.29; C8 -1.98 0.33 6.03; H9 -2.74 -0.45 5.99; C10 -0.91 0.39 6.96; H11 -0.72 -0.32 7.76; Cl12 -0.30 -2.22 4.87; Cl13 2.14 0.63 4.69; Cl14 -0.14 -0.46 1.79; Al(s) -1.43 -0.66 -0.34; Al(s) 1.26 -0.68 -0.34; H(l) 2.82 0.15 2.08; H(l) -2.70 0.20 2.70; H(l) 0.74 2.23 2.01"}}, "notes": ["TiCpCl3* is bound differently on the clean face (Cl to 1 Al (×2)), so the two faces' values are of unlike states.", "The two faces' tops are bound in unlike ways, so their difference includes a change of path.", "In RPBE the reactant lies above the free molecule at this structure, so barriers and rates from that state mean little there."], "doubts": ["Some of these results are doubtful; see the notes after them."], "notes_on_the_results": {"doubts": ["TiCpCl3* on the clean face has a moment in r²SCAN+rVV10 that differs from rev-vdW-DF2's by over 2 μB, so that energy may include the slab's own magnetism.", "The top had the program's warning on its electronic state: unconfirmed state.", "The clean face's top has a moment in r²SCAN+rVV10 that differs from rev-vdW-DF2's by over 2 μB, so that energy may include the slab's own magnetism."]}, "run_times": ["a search for a fragment's layers with the learned potential PET-MAD (182 atoms): 11,547 s on 16 vCPUs (AMD EPYC).", "anneals by molecular dynamics, and relaxations with a learned potential, and not DFT (133 atoms): 86 s on one shared H100.", "relaxations with a learned potential, and not DFT (133 atoms): 2 s on one shared H100.", "rev-vdW-DF2 relaxation of a slab in our DFT code, 5 runs (133 atoms): 88 to 300 s each on 16 vCPUs (AMD EPYC).", "rev-vdW-DF2 single point on a slab in our DFT code, with a search for lower electronic states, 3 runs (133 atoms): 40 to 333 s each on 16 vCPUs (AMD EPYC, Intel Xeon).", "a search for a fragment's poses with the learned potential PET-MAD (98 atoms): 446 s on 16 vCPUs (AMD EPYC).", "a search for a step's saddles with the learned potential PET-MAD, 2 runs (98 to 147 atoms): 3,173 to 4,155 s each on 16 vCPUs (AMD EPYC, Intel Xeon).", "a search for a fragment's poses among spectators with the learned potential PET-MAD (147 atoms): 924 s on 16 vCPUs (Intel Xeon).", "rev-vdW-DF2 search for a saddle and its ends in our DFT code, with the learned potential PET-MAD choosing the steps (147 atoms): 3,796 s on 16 vCPUs (Intel Xeon).", "r²SCAN+rVV10 single point on a slab in our DFT code, with a search for lower electronic states (133 atoms): 284 s on 16 vCPUs (Intel Xeon).", "optB88-vdW single point on a slab in our DFT code, with a search for lower electronic states (133 atoms): 140 s on 16 vCPUs (Intel Xeon).", "RPBE single point on a slab in our DFT code, with a search for lower electronic states (133 atoms): 42 s on 16 vCPUs (AMD EPYC).", "rev-vdW-DF2 single point on a slab in our DFT code, with a search for lower electronic states (147 atoms): 570 s on 32 vCPUs (Intel Xeon).", "r²SCAN+rVV10 single point on a slab in our DFT code, with a search for lower electronic states (147 atoms): 1,280 s on 32 vCPUs (Intel Xeon).", "optB88-vdW single point on a slab in our DFT code, with a search for lower electronic states (147 atoms): 152 s on 32 vCPUs (AMD EPYC).", "RPBE single point on a slab in our DFT code, with a search for lower electronic states (147 atoms): 582 s on 32 vCPUs (Intel Xeon).", "rev-vdW-DF2 force constants of an adsorbate by finite differences in our DFT code, 3 runs (147 atoms): 515 to 2,969 s each on 16 vCPUs (AMD EPYC, Intel Xeon)."]}